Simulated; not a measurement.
{"formula": "Co6AlSi", "space_group": "P4/mmm", "property": "magnetocrystalline anisotropy and orbital moments", "method": {"name": "r²SCAN with spin–orbit coupling, in the projected form, by second variation, summed by tetrahedra, without the spins' canting", "program": "dft", "known_error": "On 20 ferromagnetic metals in our tests, given their measured structures and orders, it had the measured easy direction for 16 and the anisotropy constant within a factor of two for 10, but another order can reverse its sign. r²SCAN has no unique form for spins that can tilt. On 60 random magnets with small cells, in the DFT code but with smearing, older PAW data and coarser k-meshes, the spin–orbit part in its multicollinear form, which we trust less, differed from the projected form's by a median of 21%, and had the other sign for 6."}, "notes": ["The anisotropy field is 2K/M, the magnetic hardness is √(K/μ₀M²), and the bound on the energy product is for a coercivity as large as that field.", "The anisotropy is for 0 K, and includes the dipolar energy. We haven't tested the orbital moments against measurements.", "An element's sites are numbered as they come in the structure.", "The remaining notes are on the crystal's structure and ground state.", "r²SCAN puts the magnetic metals Cr, Fe and Co too low in energy beside many of their compounds, so one that has been made can seem unstable, most of all where that element is among its competing phases.", "r²SCAN can give a metal moments that are too large, or that the real one lacks, and can choose the wrong order."], "caution": "The crystal's structure or ground state is in some doubt; see the notes after the results.", "structure": {"cell": {"a": 3.954, "c": 5.614}, "sites": [["Co", "1a", 0, 0, 0], ["Co", "1d", 0.5, 0.5, 0.5], ["Co", "4i", 0, 0.5, 0.2419], ["Al", "1b", 0, 0, 0.5], ["Si", "1c", 0.5, 0.5, 0]], "relaxed_in": "r²SCAN", "starting_structure": "a calculated one from the Open Quantum Materials Database"}, "values": {"anisotropy_constant_MJ_per_m3": 0.16, "anisotropy_energy_meV_per_magnetic_atom": 0.015, "easy_axis": "c", "direction_is_clear_of_the_k_point_error": true, "anisotropy_field_T": 0.33, "magnetic_hardness_parameter": 0.37, "bound_on_the_energy_product_kJ_per_m3": 231, "spin_magnetisation_T": 1.2, "orbital_moments_μB": {"spins along c": {"Co1": 0.092, "Co2": 0.084, "Co3": 0.041, "Al": -0.002, "Si": -0.002}, "spins along a": {"Co1": 0.079, "Co2": 0.097, "Co3": 0.042, "Al": -0.002, "Si": -0.003}}}, "ground_state": {"method": "r²SCAN", "program": "dft", "energy_above_hull_meV_per_atom": 18, "magnetic_order": "ferromagnetic"}, "notes_on_the_results": {"notes": ["Spin–orbit coupling is added to the collinear state by second variation. In r²SCAN the spin moments within atomic spheres are Co1 1.95, Co2 1.97, Co3 1.47, Al −0.06, Si −0.05 μB.", "The easy axis is c. Spins at right angles to it, along a, cost 0.0146 meV per magnetic atom more, so K = 0.160 MJ/m³, to within about 0.011 from the k-points and how they are summed.", "In meV per magnetic atom, the energy along a less that along c is made of +0.0166 from spin–orbit coupling in second variation with smearing, −0.0019 from removing the smearing and +0.0000 from the dipolar fields between the atoms (without a sample's shape). Half the change in each element's spin–orbit energy is Co +0.0173, Al +0.0002, Si −0.0007. That splits what two elements cause together equally between them, and would add up to the first part if second order were exact.", "Orbital moments are means over a site's atoms, projected on orthogonalised (Löwdin) atomic orbitals, in second variation, and positive where parallel to the atom's spin.", "The dipolar part is summed over the spin density of the run without spin–orbit coupling. It leaves out each atom's field on itself, taking an atom to be all the points that lie nearest to it.", "In its projected form, r²SCAN sees the spin density only along the direction that is being tested, so a tilt of the spins away from that direction has no exchange field. Symmetry lets the spins cant when they lie along some of these directions. The projected form leaves out the energy of that canting, which can exceed the whole anisotropy, and reverse its sign.", "The finest k-mesh has 4,000 points. The directions' energies are summed on it by tetrahedra, which have no smearing but converge more slowly with the k-mesh. The density, the spin and orbital moments and the elements' shares have a Gaussian smearing of 0.1 eV. The PAW data and the cutoff, of 561 eV, are the defaults of the DFT code.", "The remaining notes are on the crystal's structure and ground state.", "Another structure of this formula, one built by analogy with a form of Ni₆AlSi, in space group P4/mmm too but with its atoms arranged differently, lies 8 meV per atom below the crystal."]}, "run_times": {"this_property": ["r²SCAN single point (8 atoms, 500 k-points, spin-polarised): 27 s on 4 vCPUs (Intel Xeon).", "NumPy and SciPy, dipolar sum over the spin density: 4 s on 4 vCPUs (Intel Xeon).", "r²SCAN single point with force-theorem magnetic anisotropy, continued from the converged state (8 atoms, 500 k-points, 4,000-point k-mesh for the non-self-consistent bands, spin-polarised): 3.0 min on 4 vCPUs (Intel Xeon).", "Together these used 14 vCPU-minutes."]}}